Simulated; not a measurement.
{"fragment": "CH3O", "formula": "CH3O", "covered_by": "(Cp)*, 3 in the cell, or 1.6 a nm²", "abbreviations": {"Cp": "cyclopentadienyl, C5H5"}, "face": "Ir(211)", "about": "Part of a network of reactions for the thermal atomic layer deposition of Ir on itself. The slab was cut from the crystal at rev-vdW-DF2's lattice (a = 3.859 Å), and is 8.5 Å thick, with its lowest 50% of atoms held. It has (111) terraces three atoms wide, between (100) steps. In rev-vdW-DF2's tests of this slab with Cl, CO and an adatom, a finer k-mesh than the energies' moved an energy of adsorption by up to 0.008 eV (0.4%), a wider cell (where the site was the same) by 0.009 eV (0.5%), and more held layers by 0.02 eV (1.2%), where the percentages are of those energies' mean size.", "method": "Plane-wave PAW DFT in our DFT code. rev-vdW-DF2 made the structures and vibrations, from starts that learned potentials proposed, and r²SCAN+rVV10, optB88-vdW and RPBE are single points on those structures. optB88-vdW is close kin to rev-vdW-DF2, so their agreement shows little. RPBE has no dispersion, so it binds large fragments too weakly, to the slab and to each other. A star marks what is adsorbed. Energies are electronic, with no zero-point energy unless they say so. PET-MAD ran with D3 dispersion. The slab is Ir120, with its lowest 60 atoms held, in a cell of 1.82 nm² by 25 Å, with a dipole correction. Its k-mesh is 2×2 shifted for structures and 2×2 shifted for energies, which are extrapolated from a Gaussian smearing of 0.2 eV. Each energy had a search for lower electronic states. rev-vdW-DF2's also tested for a magnet, and the other methods have spin only where it found one. In a bond or a structure the slab's atoms are marked (s) and the layer's (l), and z is from the slab's highest atom under the layer alone. Atoms count as bonded within 1.22 times the sum of their covalent radii plus 0.1 Å, and hollows of different stacking aren't told apart. Wavenumbers are with the slab held still, so by the reduced mass the stretch of a bond to one of its atoms is too low, by up to about half where that atom is much the lighter. The layer is held still too, so the stretch of a heavy atom's bond to one of its light atoms can be several times too low. The layer's copies are spectators, and whatever the equation names is added to them. Every structure has that same count, which stay whole on the slab but are arranged anew, and its energy is taken against the layer alone, as its own search arranged it, which needn't be the lowest way. What is added can squeeze the spectators into the rest of a small cell, which can cost more than on a wide face at this coverage. Only a metal atom that is added, bare or in a complex, may bond to spectators, and not if one of its ligands is their like. Any other bond to one counts as another species, and so as another step. Whether such a layer would form, or last at a process's temperature, isn't tested here.", "the_layer_alone_in_rev-vdW-DF2": {"copies_by_their_bonds": {"C to 1 Ir (×5)": 3}}, "known_errors": ["Against 9 binding energies of H, O and small molecules on Ru, Rh and Ir, derived from measurements, the mean absolute error was 0.33 eV (29% of the mean size) in rev-vdW-DF2, 0.49 (43%) in r²SCAN+rVV10, 0.33 (29%) in optB88-vdW and 0.29 (25%) in RPBE. In rev-vdW-DF2, all of them were too strong. RPBE's error is mostly that of NH₃ and two alkanes, which it binds too weakly or not at all. In rev-vdW-DF2, 7 differences between them of over 0.2 eV (0.61 on average) were 25% off, and 100% had the right sign. So rev-vdW-DF2 missed our pass mark (0.2 eV and 25%, with differences under 50% off and 85% right in sign). Trends between faces are barely tested. No measured case had a halogen, a precursor or a large ligand, or was on Mo or a compound.", "That check is of clean faces. Among spectators only two values were checked, water's binding among O on Ru and CO's barrier to burning among O on Rh (with 0.44 of a layer, against the measured 0.5), and the mean absolute error was 0.18 eV (20% of the mean size) in rev-vdW-DF2, 0.33 (37%) in r²SCAN+rVV10, 0.18 (21%) in optB88-vdW and 0.27 (30%) in RPBE. These are too few for a pass.", "A lower arrangement may exist. A fragment that is no step's reactant has seldom had such a start.", "Of 161 random states and tops on covered faces, a search twice as long from another seed found one lower by over 0.1 eV for 29 (18%), by 1.12 eV at most, and only a higher one for 25. It found one for 1 of the 2 that had none.", "In 14 random cases with no spin in the narrower cells, VASP's r²SCAN+rVV10 gave the saddles' heights over their two ends within 0.008 eV of this program's on average (1.0% of their mean size), and 0.04 eV at worst."], "search": "The learned potential PET-MAD relaxed 66 starts, and then 32 changes to the lowest. Some were set aside, as it bonded to a spectator (8 starts); it broke up (1 start). Another learned potential relaxed the lowest again. DFT relaxed 4 of the proposed structures.", "reaction": "CH4(g) + H2O(g) → CH3O* + 1.5 H2(g)", "its_energy_eV": {"covered": {"rev-vdW-DF2": 0.39, "r²SCAN+rVV10": 0.35, "optB88-vdW": 0.3, "RPBE": 1.15, "range": "0.85 eV, 155% of their mean size (0.09 eV without RPBE)", "signs": "agree"}, "clean": {"rev-vdW-DF2": 0.26, "r²SCAN+rVV10": 0.21, "optB88-vdW": 0.18, "RPBE": 0.98}}, "rise_from_the_clean_face_eV": {"rev-vdW-DF2": 0.13, "r²SCAN+rVV10": 0.14, "optB88-vdW": 0.11, "RPBE": 0.17, "range": "0.06 eV, 44% of their mean size (0.03 eV without RPBE)", "signs": "agree"}, "in_rev-vdW-DF2": {"bonded": "O to 2 Ir", "bonded_on_the_clean_face": "O to 2 Ir", "bonds_to_the_slab_Å": {"O5–Ir(s)": [2.1, 2.11]}, "own_bonds_Å": {"C1–H2": 1.1, "C1–H3": 1.1, "C1–H4": 1.1, "C1–O5": 1.44}, "bader_charge_e": -0.43, "bader_charges_e": {"C1": 0.46, "H2": 0.02, "H3": 0.03, "H4": 0.01, "O5": -0.95}, "work_function_eV": {"the_layer_alone": 4.24, "with_it": 4.13}, "wavenumbers_cm-1": "86 125 154 229 336 363 963 1123 1128 1397 1413 1428 2888 2964 2987", "to_the_nearest_spectators_Å": ["H3–H(l) 2.80", "H4–H(l) 3.33", "H3–H(l) 3.67"], "structure_Å": "C1 0.00 0.00 2.20; H2 0.20 -0.87 2.84; H3 0.86 0.17 1.53; H4 -0.16 0.89 2.83; O5 -1.21 -0.25 1.47; Ir(s) -1.80 1.02 -0.10; Ir(s) -1.24 -1.67 -0.10; H(l) 3.33 1.34 2.08; H(l) -1.40 3.97 2.54; H(l) 4.34 -0.39 2.53"}, "notes": ["Some of the clean face's values are from a cell of another width."], "run_times": ["a search for a fragment's layers with the learned potential PET-MAD (220 atoms): 7,544 s on 16 vCPUs (AMD EPYC).", "anneals by molecular dynamics, and relaxations with a learned potential, and not DFT (150 atoms): 92 s on one shared H100.", "relaxations with a learned potential, and not DFT, 2 runs (150 to 155 atoms): 2 to 3 s each on one shared H100.", "rev-vdW-DF2 relaxation of a slab in our DFT code, 8 runs (150 to 155 atoms): 253 to 1,380 s each on 16 vCPUs (AMD EPYC, Intel Xeon).", "rev-vdW-DF2 single point on a slab in our DFT code, with a search for lower electronic states, 4 runs (150 to 155 atoms): 77 to 911 s each on 16 vCPUs (AMD EPYC, Intel Xeon).", "a search for a fragment's poses with the learned potential PET-MAD (125 atoms): 176 s on 16 vCPUs (Intel Xeon).", "a search for a fragment's poses among spectators with the learned potential PET-MAD (155 atoms): 757 s on 16 vCPUs (Intel Xeon).", "r²SCAN+rVV10 single point on a slab in our DFT code, with a search for lower electronic states, 2 runs (150 to 155 atoms): 275 to 586 s each on 16 vCPUs (AMD EPYC, Intel Xeon).", "optB88-vdW single point on a slab in our DFT code, with a search for lower electronic states, 2 runs (150 to 155 atoms): 230 to 316 s each on 16 vCPUs (Intel Xeon).", "RPBE single point on a slab in our DFT code, with a search for lower electronic states, 2 runs (150 to 155 atoms): 76 to 150 s each on 16 vCPUs (AMD EPYC, Intel Xeon).", "rev-vdW-DF2 force constants of an adsorbate by finite differences in our DFT code (155 atoms): 2,284 s on 16 vCPUs (Intel Xeon)."]}